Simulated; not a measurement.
{"material": "amorphous SiO₂/largely crystalline HfO₂ with an oxide layer of 50% Be and 50% Ce", "family": "dipole layers between amorphous silica and largely crystalline hafnia", "design": {"dopant": "Be", "codopant": "Ce", "share": 50}, "added_cations_1e14_per_cm2": {"Be": 3.63, "Ce": 3.63}, "method": "Learned potentials made this structure. NEP89 quenched the two films, and PET-MAD relaxed them, and then, with every mass set to 25 u, melted the middle of the stack at 5000 K, held it at 3200 K for 4.5 ps, cooled it to 1400 K in 9 ps and then to 100 K, and relaxed it. r²SCAN at 500 eV (PAW, Γ point, dipole correction) then relaxed it for up to 12 steps, towards 0.12 eV/Å. Atoms tagged 0 stayed where the potentials put them, and those tagged 2 moved as one body. The undoped stacks' and crystalline oxides' values were calculated beforehand in the DFT code, with the same PAW files. A threshold shift is the vacuum step of a blank, which is the same stack with a layer of HfO₂, less this stack's.", "check_against_measurements": "This method missed its check: for six elements, differences between mean shifts were 0.32 V off, where 0.25 was allowed and predicting no change gives 0.44. That supports a large change's direction, and not its size. The other quantities are unchecked. No measured shift was compared for Be. No measured shift was compared for Ce.", "limits": "There is no silicon channel, gate metal or fixed charge, and the layer was put at the interface by hand. The potentials have no explicit long-range electrostatics. PET-MAD's energies favour large dipoles more than r²SCAN's do, so it probably exaggerates differences between layers. The slab's free faces can set its gap. The melt's height is fixed by an assumed volume for each oxide, which the added thickness mostly repeats.", "note": "This is one small glass. Its step scatters from glass to glass by 0.6 to 1.2 V, depending on the layer, so only the mean of many is a prediction. A state's shares are as the DFT code divides it among the atoms, and another division would give other shares.", "zero_of_the_shifts": "The blank only adds HfO₂ to HfO₂, which should shift nothing, yet its vacuum step lies 0.26 ± 0.05 V from that of the stack with no layer, for an unknown cause. So the zero of these shifts is unsure by about that much, and those from the blank were mostly more negative than the measured ones.", "threshold_shift_of_all_cells_V": {"mean": -0.338, "standard_error": 0.061, "cells": 125, "mean_from_the_stack_with_no_layer": -0.088}, "r2SCAN": {"vacuum_step_hafnia_less_silica_eV": -1.158, "slab_gap_eV": 1.118, "highest_filled_state_shares": {"O": 0.95, "Si": 0.0, "Hf": 0.04, "Be": 0.0, "Ce": 0.0}, "lowest_empty_state_shares": {"O": 0.04, "Si": 0.0, "Hf": 0.0, "Be": 0.0, "Ce": 0.95}, "threshold_shift_V": -0.386, "largest_force_left_eV_per_angstrom": 0.05, "dopants": {"Be": {"effective_coordination_number": 3.45, "oxygen_bond_angstrom": 1.605, "share_of_its_oxygens_on_Si": 0.6, "share_of_its_oxygens_on_Hf": 0.6}, "Ce": {"effective_coordination_number": 4.64, "oxygen_bond_angstrom": 2.217, "share_of_its_oxygens_on_Si": 0.42, "share_of_its_oxygens_on_Hf": 0.79}}, "Si_O_Si_bridges": 38, "oxygens_on_one_Si": 20, "O_O_bonds": 0}, "structure_from_the_learned_potentials": {"cell_angstrom": [10.5, 10.5, 29.0], "elements": "O Si Si Si O O O Si O O O O O O O Si O O Si Si O O Si O O Si O O Si O Si O Si O Si O O O Si O O O O O Si Si O O O Si O O O O Si O O Si O O O O O Si O Si O Si Si Si O O O O O Hf O Hf O O Hf Hf Hf Hf Hf O O O Hf O O O O Hf O Hf O O O O O O O O O O O O O Hf O Hf Hf O Hf Hf O O O O Hf Hf O O O Hf O O Hf O Hf Hf Hf O O O Hf O O O O Hf O O Be O O O Be Be O O O Ce O Ce Be O Ce O O Ce O O", "tags": "11101010011010101100010010001110100001111110111101101010100001010011101011112111111121212122222122121222122212212221111121112221112222112212212111111111111111111111", "positions_angstrom": [[10.04, 8.498, 10.774], [5.668, 9.797, 10.137], [2.11, 0.627, 11.521], [6.634, 8.382, 7.697], [4.381, 10.34, 14.073], [3.826, 2.789, 9.012], [6.529, 1.374, 13.431], [9.465, 2.589, 8.464], [0.504, 2.255, 8.001], [9.464, 5.558, 12.833], [3.366, 7.026, 11.657], [0.215, 10.23, 7.958], [5.988, 9.917, 11.732], [9.564, 5.928, 6.277], [5.445, 0.848, 9.746], [0.152, 10.073, 6.323], [1.202, 3.947, 12.453], [6.475, 1.626, 18.182], [8.408, 1.641, 6.028], [4.251, 2.934, 7.472], [5.741, 6.997, 7.699], [3.524, 1.43, 11.388], [5.97, 5.375, 7.62], [7.142, 5.053, 6.556], [6.853, 6.168, 14.522], [5.689, 0.572, 6.29], [8.088, 7.968, 7.153], [10.138, 7.206, 8.588], [0.561, 5.483, 12.555], [2.439, 9.561, 11.764], [6.33, 4.468, 10.683], [8.391, 1.663, 7.663], [4.686, 6.57, 12.473], [6.766, 9.087, 9.139], [2.854, 0.858, 6.335], [1.548, 0.157, 5.663], [4.211, 0.313, 5.62], [1.284, 0.8, 10.161], [0.401, 7.376, 10.014], [8.823, 8.004, 15.804], [5.689, 5.762, 11.481], [6.79, 9.436, 14.136], [0.681, 6.123, 11.03], [4.683, 4.481, 7.173], [9.184, 8.991, 12.03], [5.954, 1.042, 16.816], [7.658, 3.894, 11.378], [9.374, 2.306, 10.049], [3.076, 2.492, 6.41], [1.47, 2.741, 13.555], [1.886, 7.981, 9.707], [6.43, 4.784, 9.055], [8.785, 0.031, 11.758], [9.149, 4.119, 8.068], [5.346, 6.394, 15.176], [2.651, 0.53, 7.946], [9.939, 8.569, 13.432], [9.586, 7.378, 7.054], [9.504, 0.503, 5.629], [8.792, 3.213, 5.629], [6.974, 1.133, 5.439], [5.281, 3.252, 11.026], [6.045, 9.573, 6.784], [4.517, 2.066, 10.269], [5.433, 1.809, 7.326], [8.686, 4.574, 6.574], [9.037, 0.633, 14.235], [7.469, 0.394, 14.41], [3.009, 8.364, 10.794], [1.196, 0.878, 8.58], [7.286, 0.692, 15.982], [10.424, 8.464, 6.157], [4.697, 4.815, 18.918], [1.587, 0.404, 15.644], [10.275, 2.738, 17.467], [8.486, 8.006, 17.87], [10.184, 1.316, 21.746], [5.113, 8.364, 18.079], [4.902, 1.819, 20.06], [5.252, 5.178, 16.233], [3.297, 6.052, 19.554], [10.042, 5.853, 19.569], [1.568, 3.301, 18.002], [6.538, 4.914, 18.09], [6.684, 5.095, 23.134], [8.328, 4.929, 19.083], [4.936, 9.047, 23.499], [4.857, 7.369, 19.906], [4.936, 7.679, 22.028], [1.454, 4.836, 19.325], [3.18, 3.844, 21.548], [6.684, 6.563, 21.74], [10.188, 3.844, 21.551], [10.184, 5.093, 23.137], [3.182, 1.315, 21.743], [6.454, 0.418, 19.746], [4.932, 3.798, 23.499], [1.437, 9.044, 23.5], [4.832, 10.345, 16.783], [10.183, 6.563, 21.744], [1.452, 1.979, 19.844], [1.436, 3.797, 23.511], [1.434, 0.986, 23.561], [8.434, 0.99, 23.56], [1.265, 8.167, 15.92], [8.431, 6.242, 23.558], [6.691, 3.842, 21.551], [4.935, 0.988, 23.553], [8.829, 7.543, 19.839], [4.935, 2.429, 22.027], [6.692, 9.092, 21.545], [0.89, 6.238, 15.91], [1.434, 7.678, 22.026], [1.433, 6.24, 23.558], [8.435, 7.68, 22.026], [8.659, 6.898, 14.053], [1.438, 7.357, 19.953], [6.675, 6.89, 17.75], [0.242, 2.864, 14.572], [5.011, 7.89, 15.706], [10.184, 10.34, 23.131], [3.214, 0.868, 19.43], [2.975, 1.829, 17.652], [5.294, 7.934, 13.092], [3.186, 6.564, 21.744], [6.687, 10.344, 23.13], [10.186, 9.093, 21.544], [3.139, 7.519, 18.094], [9.317, 3.511, 15.829], [8.422, 1.073, 19.985], [1.434, 2.431, 22.035], [8.436, 2.433, 22.033], [3.184, 10.34, 23.13], [8.44, 3.798, 23.51], [1.812, 9.872, 19.04], [5.148, 2.175, 15.926], [3.183, 5.093, 23.135], [6.688, 1.315, 21.74], [6.961, 9.334, 18.451], [4.936, 6.24, 23.561], [8.438, 9.047, 23.501], [3.409, 0.993, 15.506], [3.184, 9.092, 21.543], [4.445, 5.748, 13.888], [5.178, 8.948, 14.462], [4.315, 8.906, 10.005], [7.88, 7.986, 12.275], [1.865, 4.687, 16.622], [2.021, 8.34, 18.895], [5.422, 0.314, 12.975], [9.569, 5.435, 15.489], [8.113, 3.281, 14.157], [1.206, 1.34, 12.665], [6.16, 3.65, 14.659], [9.675, 9.685, 17.748], [8.848, 2.186, 12.079], [6.579, 8.74, 12.659], [2.917, 2.536, 14.258], [10.266, 0.265, 19.496], [4.645, 9.914, 19.326], [7.4, 3.794, 16.58], [10.44, 9.668, 15.466], [1.22, 6.144, 13.892], [10.213, 6.649, 17.771]]}, "structure_after_r2SCAN": {"cell_angstrom": [10.5, 10.5, 29.0], "elements": "O Si Si Si O O O Si O O O O O O O Si O O Si Si O O Si O O Si O O Si O Si O Si O Si O O O Si O O O O O Si Si O O O Si O O O O Si O O Si O O O O O Si O Si O Si Si Si O O O O O Hf O Hf O O Hf Hf Hf Hf Hf O O O Hf O O O O Hf O Hf O O O O O O O O O O O O O Hf O Hf Hf O Hf Hf O O O O Hf Hf O O O Hf O O Hf O Hf Hf Hf O O O Hf O O O O Hf O O Be O O O Be Be O O O Ce O Ce Be O Ce O O Ce O O", "tags": "11101010011010101100010010001110100001111110111101101010100001010011101011112111111121212122222122121222122212212221111121112221112222112212212111111111111111111111", "positions_angstrom": [[10.151, 8.612, 10.661], [5.719, 9.904, 10.09], [2.176, 0.658, 11.496], [6.634, 8.382, 7.697], [4.487, 10.469, 13.961], [3.826, 2.789, 9.012], [6.653, 1.464, 13.291], [9.465, 2.589, 8.464], [0.504, 2.255, 8.001], [9.569, 5.594, 12.703], [3.469, 7.12, 11.524], [0.215, 10.23, 7.958], [6.057, 9.988, 11.672], [9.564, 5.928, 6.277], [5.602, 0.985, 9.744], [0.152, 10.073, 6.323], [1.353, 4.044, 12.342], [6.671, 1.823, 17.989], [8.408, 1.641, 6.028], [4.251, 2.934, 7.472], [5.741, 6.997, 7.699], [3.621, 1.401, 11.357], [5.97, 5.375, 7.62], [7.142, 5.053, 6.556], [6.985, 6.307, 14.39], [5.689, 0.572, 6.29], [8.088, 7.968, 7.153], [10.138, 7.206, 8.588], [0.67, 5.56, 12.44], [2.446, 9.583, 11.747], [6.336, 4.519, 10.675], [8.391, 1.663, 7.663], [4.761, 6.683, 12.383], [6.766, 9.087, 9.139], [2.854, 0.858, 6.335], [1.548, 0.157, 5.663], [4.211, 0.313, 5.62], [1.316, 0.839, 10.16], [0.485, 7.455, 9.934], [9.033, 8.114, 15.64], [5.781, 5.861, 11.432], [6.916, 9.519, 14.048], [0.796, 6.208, 10.931], [4.683, 4.481, 7.173], [9.249, 9.076, 11.887], [6.138, 1.213, 16.642], [7.623, 3.903, 11.404], [9.408, 2.366, 10.047], [3.076, 2.492, 6.41], [1.599, 2.857, 13.462], [1.957, 8.072, 9.594], [6.43, 4.784, 9.055], [8.806, 0.1, 11.622], [9.149, 4.119, 8.068], [5.476, 6.544, 15.041], [2.651, 0.53, 7.946], [10.032, 8.662, 13.272], [9.586, 7.378, 7.054], [9.504, 0.503, 5.629], [8.792, 3.213, 5.629], [6.974, 1.133, 5.439], [5.225, 3.366, 11.043], [6.045, 9.573, 6.784], [4.575, 2.128, 10.26], [5.433, 1.809, 7.326], [8.686, 4.574, 6.574], [9.156, 0.736, 14.037], [7.591, 0.482, 14.262], [3.053, 8.464, 10.706], [1.196, 0.878, 8.58], [7.472, 0.842, 15.823], [10.424, 8.464, 6.157], [4.883, 5.046, 18.758], [1.727, 0.609, 15.556], [10.483, 2.905, 17.336], [8.657, 8.202, 17.691], [10.382, 1.6, 21.525], [5.302, 8.564, 17.89], [5.1, 2.048, 19.849], [5.41, 5.328, 16.099], [3.475, 6.279, 19.383], [10.25, 6.073, 19.393], [1.778, 3.499, 17.831], [6.711, 5.12, 17.925], [6.882, 5.379, 22.913], [8.542, 5.154, 18.855], [5.133, 9.331, 23.278], [5.054, 7.598, 19.705], [5.133, 7.963, 21.807], [1.653, 5.054, 19.133], [3.378, 4.128, 21.327], [6.882, 6.847, 21.519], [10.385, 4.128, 21.33], [10.381, 5.377, 22.916], [3.38, 1.599, 21.522], [6.649, 0.628, 19.561], [5.129, 4.082, 23.278], [1.634, 9.328, 23.279], [5.022, 10.514, 16.614], [10.381, 6.847, 21.523], [1.652, 2.209, 19.644], [1.634, 4.081, 23.29], [1.631, 1.27, 23.34], [8.632, 1.274, 23.339], [1.481, 8.338, 15.692], [8.628, 6.526, 23.337], [6.889, 4.126, 21.33], [5.133, 1.272, 23.332], [9.023, 7.768, 19.638], [5.132, 2.713, 21.806], [6.889, 9.376, 21.324], [1.046, 6.418, 15.779], [1.631, 7.962, 21.804], [1.631, 6.524, 23.337], [8.632, 7.964, 21.805], [8.819, 6.99, 13.919], [1.618, 7.599, 19.745], [6.86, 7.082, 17.552], [0.349, 2.987, 14.45], [5.126, 8.03, 15.583], [10.382, 10.624, 22.91], [3.421, 1.076, 19.281], [3.183, 2.022, 17.474], [5.377, 8.036, 13.008], [3.384, 6.848, 21.523], [6.884, 10.628, 22.909], [10.384, 9.377, 21.323], [3.321, 7.732, 17.904], [9.464, 3.663, 15.739], [8.627, 1.268, 19.77], [1.631, 2.715, 21.814], [8.634, 2.717, 21.812], [3.381, 10.624, 22.909], [8.637, 4.082, 23.288], [1.994, 10.093, 18.822], [5.331, 2.336, 15.738], [3.381, 5.376, 22.914], [6.885, 1.598, 21.519], [7.149, 9.534, 18.261], [5.134, 6.524, 23.34], [8.635, 9.331, 23.28], [3.549, 1.161, 15.408], [3.381, 9.376, 21.322], [4.54, 5.86, 13.797], [5.271, 9.091, 14.356], [4.307, 9.12, 9.925], [7.96, 8.058, 12.144], [2.042, 4.867, 16.432], [2.199, 8.557, 18.671], [5.495, 0.437, 12.852], [9.727, 5.562, 15.369], [8.256, 3.364, 14.073], [1.311, 1.422, 12.634], [6.312, 3.822, 14.499], [9.848, 9.879, 17.54], [8.936, 2.246, 12.065], [6.678, 8.816, 12.576], [3.054, 2.689, 14.148], [10.47, 0.498, 19.261], [4.841, 10.138, 19.13], [7.535, 3.966, 16.414], [10.619, 9.811, 15.269], [1.304, 6.287, 13.745], [10.432, 6.858, 17.592]]}, "run_times": ["melt and quench of 2 cells with the learned potential PET-MAD, 64 runs (164 atoms): 2,115 to 5,025 s each on 4 vCPUs (AMD EPYC, Intel Xeon).", "r²SCAN relaxation, 128 runs (164 atoms): 393 to 2,494 s each on 16 vCPUs (AMD EPYC, Intel Xeon).", "HSE06 single point, 4 runs (164 atoms): 397 to 763 s each on 16 vCPUs (AMD EPYC)."]}